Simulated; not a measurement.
{"material": "amorphous Nb₀.₇Si₀.₃O₂.₃₅ on GaN", "family": "amorphous insulators on GaN and silicon carbide", "design": {"channel": "GaN", "host": "Nb", "guest": "Si", "share": 0.3, "nitrogen": 0}, "what": "one periodic stack of amorphous Nb₀.₇Si₀.₃O₂.₃₅ and GaN(0001), with two interfaces", "formula": "Ga120Nb24H18N120O89Si10", "method": "Quenched from the melt with the learned potential PET-MAD, and partly relaxed in r²SCAN with the channel's inner planes held. The barriers use this stack's line-up, HSE06 edges for the channel, and dielectric-dependent PBE0 edges for the vibrating glass. The channel is two mirrored halves, whose backs are capped with hydrogen and face each other across a gap.", "check_against_measurements": {"summary": "Barriers for holes were compared with 18 photoemission values from three groups, mostly of simple oxides on GaN. A change of insulator within one group's values was 0.63 eV off, against 1.03 eV for predicting no change, but among the metal oxides alone it was hardly better than predicting no change. Barriers for electrons failed the same check (1.6 eV off, no better than no change), and oxynitrides, the interface's own dipole and the other properties are unchecked.", "properties": {"barrier for holes": {"bar": "missed, with an error in a change of 0.63 eV, where 0.5 was allowed and predicting no change gives 1.03", "least_change_taken_as_resolved": "0.65 eV"}}, "failed": {"barrier for electrons": "an error in a change of 1.63 eV, against a bar of 0.50 and 1.60 for predicting no change"}}, "known_limit": "Against 12 measured cases on GaN and SiC, ten of this method's conduction edges were within about 0.8 eV, as often high as low. MgO's was about 3 eV too low, and that of an oxide of Al and Ti 1.5 eV too high. So a change in the barrier for electrons between insulators was no better than predicting none.", "caveats": ["By our own rule, a cell is partly crystallised if its cations' strongest Bragg peak is over half a perfect crystal's. Glassy ones have 0.15 to 0.4 of it, and some lie between.", "The hybrid's gaps of these glasses can miss those of real films by about 2 eV either way. Silica's is 9.9 eV against a measured 8.9 (Afanas'ev and Stesmans, 2000), and MgO's barriers on GaN are 2.3 eV for holes and 0.1 for electrons, against a measured 1.2 and 2.8 (Supardan and colleagues, 2019)."], "quench_ps": 13.8, "partly_crystallised": false, "strongest_bragg_peak_of_the_cations": 0.211, "barriers_ev": {"electrons": 1.384, "holes": 1.175}, "r2scan_gap_at_one_k_point_ev": 2.407, "largest_force_left_ev_angstrom": 0.124, "structure_from_learned_potential": {"lattice_angstrom": [[9.567, 5.524, 0.0], [-9.567, 5.524, 0.0], [0.0, 0.0, 51.836]], "sites_fractional": [["Ga", 0.9956, 0.4948, 0.5417], ["Ga", 0.1647, 0.8317, 0.5342], ["Ga", 0.9995, 0.9965, 0.5418], ["Ga", 0.1658, 0.3329, 0.5414], ["Ga", 0.3309, 0.6662, 0.5417], ["Ga", 0.3325, 0.1655, 0.5427], ["Ga", 0.5049, 0.4976, 0.5417], ["Ga", 0.6581, 0.827, 0.5419], ["Ga", 0.5024, 0.9992, 0.5406], ["Ga", 0.6643, 0.3283, 0.5409], ["Ga", 0.8344, 0.6623, 0.5394], ["Ga", 0.8301, 0.1637, 0.5414], ["N", 0.1621, 0.6625, 0.5283], ["N", 0.3329, 0.9991, 0.5287], ["N", 0.1661, 0.1654, 0.5302], ["N", 0.3367, 0.5005, 0.53], ["N", 0.4949, 0.8308, 0.5286], ["N", 0.4975, 0.3302, 0.5287], ["N", 0.6687, 0.6664, 0.529], ["N", 0.8297, 0.9938, 0.5303], ["N", 0.6669, 0.164, 0.5276], ["N", 0.8302, 0.4942, 0.5286], ["N", 0.9987, 0.8321, 0.527], ["N", 0.9983, 0.33, 0.529], ["Ga", 0.166, 0.6644, 0.4904], ["Ga", 0.3353, 0.0021, 0.4906], ["Ga", 0.1671, 0.1666, 0.4919], ["Ga", 0.3343, 0.5, 0.4918], ["Ga", 0.4994, 0.8331, 0.4911], ["Ga", 0.4999, 0.3332, 0.4914], ["Ga", 0.6665, 0.6667, 0.4913], ["Ga", 0.8325, 0.999, 0.4919], ["Ga", 0.6673, 0.1668, 0.4908], ["Ga", 0.8328, 0.4986, 0.4911], ["Ga", 0.9985, 0.8335, 0.4898], ["Ga", 0.9994, 0.3325, 0.4914], ["N", 0.0, 0.5, 0.4788], ["N", 0.1667, 0.8333, 0.4788], ["N", 0.0, 0.0, 0.4788], ["N", 0.1667, 0.3333, 0.4788], ["N", 0.3333, 0.6667, 0.4788], ["N", 0.3333, 0.1667, 0.4788], ["N", 0.5, 0.5, 0.4788], ["N", 0.6667, 0.8333, 0.4788], ["N", 0.5, 0.0, 0.4788], ["N", 0.6667, 0.3333, 0.4788], ["N", 0.8333, 0.6667, 0.4788], ["N", 0.8333, 0.1667, 0.4788], ["Ga", 0.0, 0.5, 0.4411], ["Ga", 0.1667, 0.8333, 0.4411], ["Ga", 0.0, 0.0, 0.4411], ["Ga", 0.1667, 0.3333, 0.4411], ["Ga", 0.3333, 0.6667, 0.4411], ["Ga", 0.3333, 0.1667, 0.4411], ["Ga", 0.5, 0.5, 0.4411], ["Ga", 0.6667, 0.8333, 0.4411], ["Ga", 0.5, 0.0, 0.4411], ["Ga", 0.6667, 0.3333, 0.4411], ["Ga", 0.8333, 0.6667, 0.4411], ["Ga", 0.8333, 0.1667, 0.4411], ["N", 0.1667, 0.6667, 0.4287], ["N", 0.3333, 1.0, 0.4287], ["N", 0.1667, 0.1667, 0.4287], ["N", 0.3333, 0.5, 0.4287], ["N", 0.5, 0.8333, 0.4287], ["N", 0.5, 0.3333, 0.4287], ["N", 0.6667, 0.6667, 0.4287], ["N", 0.8333, 1.0, 0.4287], ["N", 0.6667, 0.1667, 0.4287], ["N", 0.8333, 0.5, 0.4287], ["N", 0.0, 0.8333, 0.4287], ["N", 1.0, 0.3333, 0.4287], ["Ga", 0.1667, 0.6667, 0.391], ["Ga", 0.3333, 1.0, 0.391], ["Ga", 0.1667, 0.1667, 0.391], ["Ga", 0.3333, 0.5, 0.391], ["Ga", 0.5, 0.8333, 0.391], ["Ga", 0.5, 0.3333, 0.391], ["Ga", 0.6667, 0.6667, 0.391], ["Ga", 0.8333, 1.0, 0.391], ["Ga", 0.6667, 0.1667, 0.391], ["Ga", 0.8333, 0.5, 0.391], ["Ga", 0.0, 0.8333, 0.391], ["Ga", 1.0, 0.3333, 0.391], ["N", 0.0, 0.5, 0.3786], ["N", 0.1667, 0.8333, 0.3786], ["N", 0.0, 0.0, 0.3786], ["N", 0.1667, 0.3333, 0.3786], ["N", 0.3333, 0.6667, 0.3786], ["N", 0.3333, 0.1667, 0.3786], ["N", 0.5, 0.5, 0.3786], ["N", 0.6667, 0.8333, 0.3786], ["N", 0.5, 0.0, 0.3786], ["N", 0.6667, 0.3333, 0.3786], ["N", 0.8333, 0.6667, 0.3786], ["N", 0.8333, 0.1667, 0.3786], ["Ga", 0.0, 0.5, 0.3409], ["Ga", 0.1667, 0.8333, 0.3409], ["Ga", 0.0, 0.0, 0.3409], ["Ga", 0.1667, 0.3333, 0.3409], ["Ga", 0.3333, 0.6667, 0.3409], ["Ga", 0.3333, 0.1667, 0.3409], ["Ga", 0.5, 0.5, 0.3409], ["Ga", 0.6667, 0.8333, 0.3409], ["Ga", 0.5, 0.0, 0.3409], ["Ga", 0.6667, 0.3333, 0.3409], ["Ga", 0.8333, 0.6667, 0.3409], ["Ga", 0.8333, 0.1667, 0.3409], ["N", 0.1667, 0.6667, 0.3285], ["N", 0.3333, 1.0, 0.3285], ["N", 0.1667, 0.1667, 0.3285], ["N", 0.3333, 0.5, 0.3285], ["N", 0.5, 0.8333, 0.3285], ["N", 0.5, 0.3333, 0.3285], ["N", 0.6667, 0.6667, 0.3285], ["N", 0.8333, 1.0, 0.3285], ["N", 0.6667, 0.1667, 0.3285], ["N", 0.8333, 0.5, 0.3285], ["N", 0.0, 0.8333, 0.3285], ["N", 1.0, 0.3333, 0.3285], ["H", 0.3333, 1.0, 0.3088], ["H", 0.1667, 0.1667, 0.3088], ["H", 0.3333, 0.5, 0.3088], ["H", 0.5, 0.8333, 0.3088], ["H", 0.6667, 0.6667, 0.3088], ["H", 0.6667, 0.1667, 0.3088], ["H", 0.8333, 0.5, 0.3088], ["H", 0.0, 0.8333, 0.3088], ["H", 1.0, 0.3333, 0.3088], ["Ga", 0.9973, 0.5021, 0.9994], ["Ga", 0.1666, 0.8388, 0.0024], ["Ga", 0.0017, 0.0061, 0.9984], ["Ga", 0.1692, 0.3361, 0.9998], ["Ga", 0.3276, 0.6665, 0.0021], ["Ga", 0.3359, 0.1701, 0.0001], ["Ga", 0.5008, 0.5071, 0.0024], ["Ga", 0.6709, 0.8325, 0.9992], ["Ga", 0.4978, 0.0045, 0.0017], ["Ga", 0.6706, 0.3397, 0.9991], ["Ga", 0.8359, 0.6706, 0.0025], ["Ga", 0.8284, 0.1659, 0.998], ["N", 0.1626, 0.6685, 0.0134], ["N", 0.3331, 0.0052, 0.0136], ["N", 0.1684, 0.1702, 0.012], ["N", 0.3296, 0.5008, 0.0141], ["N", 0.501, 0.8349, 0.011], ["N", 0.5019, 0.3376, 0.0115], ["N", 0.6687, 0.6693, 0.0139], ["N", 0.8346, 0.0035, 0.0112], ["N", 0.6675, 0.1717, 0.0124], ["N", 0.8345, 0.5013, 0.0135], ["N", 0.0018, 0.8429, 0.0128], ["N", 0.9986, 0.3329, 0.0101], ["Ga", 0.1654, 0.6661, 0.0506], ["Ga", 0.3335, 0.0011, 0.0508], ["Ga", 0.1667, 0.167, 0.0497], ["Ga", 0.3323, 0.4994, 0.0509], ["Ga", 0.5008, 0.8334, 0.0497], ["Ga", 0.5008, 0.3337, 0.0498], ["Ga", 0.6671, 0.6673, 0.0508], ["Ga", 0.834, 0.0008, 0.0493], ["Ga", 0.6679, 0.1683, 0.0499], ["Ga", 0.8335, 0.4995, 0.0504], ["Ga", 0.0003, 0.8354, 0.0503], ["Ga", 0.9997, 0.3331, 0.0491], ["N", 0.0, 0.5, 0.0625], ["N", 0.1667, 0.8333, 0.0625], ["N", 0.0, 0.0, 0.0625], ["N", 0.1667, 0.3333, 0.0625], ["N", 0.3333, 0.6667, 0.0625], ["N", 0.3333, 0.1667, 0.0625], ["N", 0.5, 0.5, 0.0625], ["N", 0.6667, 0.8333, 0.0625], ["N", 0.5, 0.0, 0.0625], ["N", 0.6667, 0.3333, 0.0625], ["N", 0.8333, 0.6667, 0.0625], ["N", 0.8333, 0.1667, 0.0625], ["Ga", 0.0, 0.5, 0.1002], ["Ga", 0.1667, 0.8333, 0.1002], ["Ga", 0.0, 0.0, 0.1002], ["Ga", 0.1667, 0.3333, 0.1002], ["Ga", 0.3333, 0.6667, 0.1002], ["Ga", 0.3333, 0.1667, 0.1002], ["Ga", 0.5, 0.5, 0.1002], ["Ga", 0.6667, 0.8333, 0.1002], ["Ga", 0.5, 0.0, 0.1002], ["Ga", 0.6667, 0.3333, 0.1002], ["Ga", 0.8333, 0.6667, 0.1002], ["Ga", 0.8333, 0.1667, 0.1002], ["N", 0.1667, 0.6667, 0.1126], ["N", 0.3333, 1.0, 0.1126], ["N", 0.1667, 0.1667, 0.1126], ["N", 0.3333, 0.5, 0.1126], ["N", 0.5, 0.8333, 0.1126], ["N", 0.5, 0.3333, 0.1126], ["N", 0.6667, 0.6667, 0.1126], ["N", 0.8333, 1.0, 0.1126], ["N", 0.6667, 0.1667, 0.1126], ["N", 0.8333, 0.5, 0.1126], ["N", 0.0, 0.8333, 0.1126], ["N", 1.0, 0.3333, 0.1126], ["Ga", 0.1667, 0.6667, 0.1503], ["Ga", 0.3333, 1.0, 0.1503], ["Ga", 0.1667, 0.1667, 0.1503], ["Ga", 0.3333, 0.5, 0.1503], ["Ga", 0.5, 0.8333, 0.1503], ["Ga", 0.5, 0.3333, 0.1503], ["Ga", 0.6667, 0.6667, 0.1503], ["Ga", 0.8333, 1.0, 0.1503], ["Ga", 0.6667, 0.1667, 0.1503], ["Ga", 0.8333, 0.5, 0.1503], ["Ga", 0.0, 0.8333, 0.1503], ["Ga", 1.0, 0.3333, 0.1503], ["N", 0.0, 0.5, 0.1627], ["N", 0.1667, 0.8333, 0.1627], ["N", 0.0, 0.0, 0.1627], ["N", 0.1667, 0.3333, 0.1627], ["N", 0.3333, 0.6667, 0.1627], ["N", 0.3333, 0.1667, 0.1627], ["N", 0.5, 0.5, 0.1627], ["N", 0.6667, 0.8333, 0.1627], ["N", 0.5, 0.0, 0.1627], ["N", 0.6667, 0.3333, 0.1627], ["N", 0.8333, 0.6667, 0.1627], ["N", 0.8333, 0.1667, 0.1627], ["Ga", 0.0, 0.5, 0.2004], ["Ga", 0.1667, 0.8333, 0.2004], ["Ga", 0.0, 0.0, 0.2004], ["Ga", 0.1667, 0.3333, 0.2004], ["Ga", 0.3333, 0.6667, 0.2004], ["Ga", 0.3333, 0.1667, 0.2004], ["Ga", 0.5, 0.5, 0.2004], ["Ga", 0.6667, 0.8333, 0.2004], ["Ga", 0.5, 0.0, 0.2004], ["Ga", 0.6667, 0.3333, 0.2004], ["Ga", 0.8333, 0.6667, 0.2004], ["Ga", 0.8333, 0.1667, 0.2004], ["N", 0.1667, 0.6667, 0.2128], ["N", 0.3333, 1.0, 0.2128], ["N", 0.1667, 0.1667, 0.2128], ["N", 0.3333, 0.5, 0.2128], ["N", 0.5, 0.8333, 0.2128], ["N", 0.5, 0.3333, 0.2128], ["N", 0.6667, 0.6667, 0.2128], ["N", 0.8333, 1.0, 0.2128], ["N", 0.6667, 0.1667, 0.2128], ["N", 0.8333, 0.5, 0.2128], ["N", 0.0, 0.8333, 0.2128], ["N", 1.0, 0.3333, 0.2128], ["H", 0.3333, 1.0, 0.2324], ["H", 0.1667, 0.1667, 0.2324], ["H", 0.3333, 0.5, 0.2324], ["H", 0.5, 0.8333, 0.2324], ["H", 0.6667, 0.6667, 0.2324], ["H", 0.6667, 0.1667, 0.2324], ["H", 0.8333, 0.5, 0.2324], ["H", 0.0, 0.8333, 0.2324], ["H", 1.0, 0.3333, 0.2324], ["O", 0.5114, 0.0233, 0.5757], ["O", 0.6445, 0.2955, 0.5755], ["O", 0.2774, 0.6205, 0.9669], ["O", 0.6881, 0.5754, 0.8752], ["O", 0.4812, 0.5573, 0.9693], ["O", 0.1278, 0.7596, 0.7675], ["Nb", 0.7593, 0.855, 0.6433], ["O", 0.6782, 0.12, 0.8667], ["O", 0.1683, 0.7984, 0.876], ["O", 0.5967, 0.148, 0.9126], ["Nb", 0.6038, 0.7147, 0.9363], ["O", 0.4914, 0.0406, 0.9672], ["Nb", 0.8357, 0.2291, 0.7644], ["O", 0.6064, 0.8199, 0.7957], ["O", 0.1389, 0.56, 0.8527], ["Nb", 0.06, 0.1587, 0.839], ["Nb", 0.7078, 0.1256, 0.6063], ["O", 0.2722, 0.6438, 0.5756], ["Nb", 0.1339, 0.6896, 0.9464], ["Si", 0.2385, 0.3751, 0.8899], ["Si", 0.1102, 0.7919, 0.7376], ["O", 0.3292, 0.6987, 0.7034], ["O", 0.0448, 0.5751, 0.8051], ["O", 0.0766, 0.5318, 0.624], ["O", 0.1577, 0.4247, 0.7287], ["O", 0.0315, 0.7861, 0.6105], ["O", 0.8984, 0.1911, 0.6742], ["O", 0.7451, 0.0962, 0.7928], ["O", 0.71, 0.898, 0.676], ["Nb", 0.9543, 0.587, 0.6049], ["O", 0.7884, 0.4551, 0.9086], ["O", 0.1899, 0.8429, 0.9672], ["O", 0.2606, 0.9093, 0.7262], ["O", 0.331, 0.1782, 0.9637], ["O", 0.8385, 0.2757, 0.6265], ["O", 0.0299, 0.3081, 0.7728], ["Si", 0.5761, 0.1621, 0.882], ["O", 0.8422, 0.0254, 0.8353], ["Nb", 0.9712, 0.4653, 0.835], ["Nb", 0.4623, 0.0169, 0.7272], ["O", 0.0386, 0.0565, 0.9627], ["O", 0.6135, 0.734, 0.8437], ["O", 0.9936, 0.6795, 0.9269], ["Nb", 0.1971, 0.4961, 0.5986], ["O", 0.7074, 0.9829, 0.6242], ["O", 0.1261, 0.3312, 0.6314], ["O", 0.0228, 0.0434, 0.8049], ["O", 0.7731, 0.3151, 0.8246], ["O", 0.1794, 0.0205, 0.9146], ["Nb", 0.2132, 0.9794, 0.8804], ["Nb", 0.1958, 0.1806, 0.7834], ["O", 0.8339, 0.7536, 0.8121], ["Nb", 0.7839, 0.0527, 0.6991], ["O", 0.513, 0.9861, 0.7611], ["Si", 0.952, 0.951, 0.7427], ["O", 0.5486, 0.1481, 0.6157], ["O", 0.2596, 0.7352, 0.9188], ["Nb", 0.5632, 0.6483, 0.8728], ["O", 0.3158, 0.1273, 0.7868], ["Nb", 0.5105, 0.9129, 0.7945], ["O", 0.4143, 0.7271, 0.8757], ["O", 0.7955, 0.505, 0.6199], ["Nb", 0.8022, 0.5334, 0.9432], ["O", 0.8785, 0.5137, 0.8599], ["O", 0.5677, 0.8866, 0.935], ["Nb", 0.7458, 0.1406, 0.8319], ["Si", 0.1741, 0.6725, 0.7857], ["Si", 0.1791, 0.4213, 0.7596], ["O", 0.076, 0.4843, 0.6747], ["Nb", 0.2386, 0.6599, 0.8843], ["O", 0.5917, 0.0044, 0.704], ["O", 0.9909, 0.8329, 0.735], ["O", 0.5806, 0.772, 0.5751], ["O", 0.9893, 0.4875, 0.577], ["O", 0.7851, 0.14, 0.9629], ["O", 0.2458, 0.2934, 0.9158], ["O", 0.2068, 0.2741, 0.8193], ["O", 0.2845, 0.3686, 0.768], ["O", 0.0923, 0.0882, 0.7525], ["O", 0.4073, 0.069, 0.8759], ["Nb", 0.1602, 0.5658, 0.7069], ["O", 0.2182, 0.5764, 0.7691], ["O", 0.8, 0.362, 0.7658], ["O", 0.9938, 0.5182, 0.9635], ["O", 0.5456, 0.0177, 0.8242], ["O", 0.6712, 0.5872, 0.9327], ["O", 0.7903, 0.8034, 0.6031], ["O", 0.3609, 0.1576, 0.5774], ["O", 0.8839, 0.9818, 0.7173], ["O", 0.3802, 0.5594, 0.6108], ["O", 0.7067, 0.8174, 0.965], ["O", 0.8394, 0.9024, 0.7661], ["O", 0.8846, 0.6793, 0.5737], ["O", 0.8611, 0.6731, 0.9683], ["Nb", 0.1928, 0.152, 0.9417], ["O", 0.0615, 0.6473, 0.7216], ["Si", 0.7453, 0.4696, 0.8795], ["O", 0.6961, 0.373, 0.9638], ["O", 0.1241, 0.252, 0.8715], ["O", 0.3869, 0.4655, 0.8755], ["O", 0.4045, 0.5833, 0.9279], ["O", 0.1211, 0.0263, 0.8563], ["Nb", 0.5717, 0.6443, 0.5996], ["Nb", 0.6216, 0.0643, 0.943], ["Nb", 0.9962, 0.3433, 0.649], ["O", 0.8139, 0.1725, 0.7297], ["O", 0.5526, 0.5075, 0.577], ["O", 0.9697, 0.2852, 0.8356], ["O", 0.6161, 0.3156, 0.8724], ["O", 0.0183, 0.9659, 0.5757], ["O", 0.5042, 0.1865, 0.7254], ["Nb", 0.8148, 0.8905, 0.8031], ["O", 0.6563, 0.7723, 0.9018], ["O", 0.6198, 0.6647, 0.6363], ["O", 0.1612, 0.3513, 0.5768], ["O", 0.2139, 0.3551, 0.9631], ["Si", 0.9359, 0.8241, 0.5917], ["Si", 0.501, 0.1612, 0.5864], ["Si", 0.3319, 0.5167, 0.9554], ["O", 0.1756, 0.4764, 0.898], ["O", 0.8085, 0.1434, 0.5767], ["O", 0.9289, 0.8973, 0.6488], ["O", 0.3181, 0.783, 0.8003]]}, "structure_after_r2scan": {"lattice_angstrom": [[9.567, 5.524, 0.0], [-9.567, 5.524, 0.0], [0.0, 0.0, 51.836]], "sites_fractional": [["Ga", 0.9956, 0.4952, 0.5418], ["Ga", 0.1646, 0.8315, 0.5348], ["Ga", 0.9994, 0.9961, 0.5421], ["Ga", 0.1654, 0.3329, 0.5416], ["Ga", 0.3316, 0.6663, 0.542], ["Ga", 0.3323, 0.1655, 0.5427], ["Ga", 0.5051, 0.4977, 0.5421], ["Ga", 0.6573, 0.8263, 0.5422], ["Ga", 0.5016, 0.9992, 0.5407], ["Ga", 0.664, 0.3279, 0.5411], ["Ga", 0.8348, 0.6627, 0.5396], ["Ga", 0.8298, 0.1635, 0.5419], ["N", 0.1625, 0.6626, 0.5284], ["N", 0.3325, 0.9992, 0.5287], ["N", 0.1658, 0.1653, 0.5302], ["N", 0.3367, 0.5004, 0.5301], ["N", 0.4951, 0.8311, 0.5286], ["N", 0.4977, 0.3304, 0.5288], ["N", 0.6687, 0.6662, 0.529], ["N", 0.8296, 0.9938, 0.5305], ["N", 0.6669, 0.1638, 0.5277], ["N", 0.83, 0.4942, 0.5286], ["N", 0.9989, 0.8321, 0.5271], ["N", 0.9978, 0.3298, 0.5291], ["Ga", 0.1661, 0.6645, 0.4906], ["Ga", 0.3351, 0.0019, 0.4908], ["Ga", 0.167, 0.1667, 0.492], ["Ga", 0.3343, 0.5001, 0.4919], ["Ga", 0.4994, 0.8332, 0.4912], ["Ga", 0.4999, 0.3333, 0.4915], ["Ga", 0.6665, 0.6667, 0.4914], ["Ga", 0.8324, 0.9991, 0.4921], ["Ga", 0.6674, 0.1668, 0.491], ["Ga", 0.8326, 0.4985, 0.4912], ["Ga", 0.9986, 0.8335, 0.49], ["Ga", 0.9993, 0.3324, 0.4916], ["N", 0.0, 0.5, 0.4788], ["N", 0.1667, 0.8333, 0.4788], ["N", 0.0, 0.0, 0.4788], ["N", 0.1667, 0.3333, 0.4788], ["N", 0.3333, 0.6667, 0.4788], ["N", 0.3333, 0.1667, 0.4788], ["N", 0.5, 0.5, 0.4788], ["N", 0.6667, 0.8333, 0.4788], ["N", 0.5, 0.0, 0.4788], ["N", 0.6667, 0.3333, 0.4788], ["N", 0.8333, 0.6667, 0.4788], ["N", 0.8333, 0.1667, 0.4788], ["Ga", 0.0, 0.5, 0.4411], ["Ga", 0.1667, 0.8333, 0.4411], ["Ga", 0.0, 0.0, 0.4411], ["Ga", 0.1667, 0.3333, 0.4411], ["Ga", 0.3333, 0.6667, 0.4411], ["Ga", 0.3333, 0.1667, 0.4411], ["Ga", 0.5, 0.5, 0.4411], ["Ga", 0.6667, 0.8333, 0.4411], ["Ga", 0.5, 0.0, 0.4411], ["Ga", 0.6667, 0.3333, 0.4411], ["Ga", 0.8333, 0.6667, 0.4411], ["Ga", 0.8333, 0.1667, 0.4411], ["N", 0.1667, 0.6667, 0.4287], ["N", 0.3333, 1.0, 0.4287], ["N", 0.1667, 0.1667, 0.4287], ["N", 0.3333, 0.5, 0.4287], ["N", 0.5, 0.8333, 0.4287], ["N", 0.5, 0.3333, 0.4287], ["N", 0.6667, 0.6667, 0.4287], ["N", 0.8333, 1.0, 0.4287], ["N", 0.6667, 0.1667, 0.4287], ["N", 0.8333, 0.5, 0.4287], ["N", 0.0, 0.8333, 0.4287], ["N", 1.0, 0.3333, 0.4287], ["Ga", 0.1667, 0.6667, 0.391], ["Ga", 0.3333, 1.0, 0.391], ["Ga", 0.1667, 0.1667, 0.391], ["Ga", 0.3333, 0.5, 0.391], ["Ga", 0.5, 0.8333, 0.391], ["Ga", 0.5, 0.3333, 0.391], ["Ga", 0.6667, 0.6667, 0.391], ["Ga", 0.8333, 1.0, 0.391], ["Ga", 0.6667, 0.1667, 0.391], ["Ga", 0.8333, 0.5, 0.391], ["Ga", 0.0, 0.8333, 0.391], ["Ga", 1.0, 0.3333, 0.391], ["N", 0.0, 0.5, 0.3786], ["N", 0.1667, 0.8333, 0.3786], ["N", 0.0, 0.0, 0.3786], ["N", 0.1667, 0.3333, 0.3786], ["N", 0.3333, 0.6667, 0.3786], ["N", 0.3333, 0.1667, 0.3786], ["N", 0.5, 0.5, 0.3786], ["N", 0.6667, 0.8333, 0.3786], ["N", 0.5, 0.0, 0.3786], ["N", 0.6667, 0.3333, 0.3786], ["N", 0.8333, 0.6667, 0.3786], ["N", 0.8333, 0.1667, 0.3786], ["Ga", 0.0, 0.5, 0.3409], ["Ga", 0.1667, 0.8333, 0.3409], ["Ga", 0.0, 0.0, 0.3409], ["Ga", 0.1667, 0.3333, 0.3409], ["Ga", 0.3333, 0.6667, 0.3409], ["Ga", 0.3333, 0.1667, 0.3409], ["Ga", 0.5, 0.5, 0.3409], ["Ga", 0.6667, 0.8333, 0.3409], ["Ga", 0.5, 0.0, 0.3409], ["Ga", 0.6667, 0.3333, 0.3409], ["Ga", 0.8333, 0.6667, 0.3409], ["Ga", 0.8333, 0.1667, 0.3409], ["N", 0.1667, 0.6667, 0.3285], ["N", 0.3333, 1.0, 0.3285], ["N", 0.1667, 0.1667, 0.3285], ["N", 0.3333, 0.5, 0.3285], ["N", 0.5, 0.8333, 0.3285], ["N", 0.5, 0.3333, 0.3285], ["N", 0.6667, 0.6667, 0.3285], ["N", 0.8333, 1.0, 0.3285], ["N", 0.6667, 0.1667, 0.3285], ["N", 0.8333, 0.5, 0.3285], ["N", 0.0, 0.8333, 0.3285], ["N", 1.0, 0.3333, 0.3285], ["H", 0.3333, 1.0, 0.3088], ["H", 0.1667, 0.1667, 0.3088], ["H", 0.3333, 0.5, 0.3088], ["H", 0.5, 0.8333, 0.3088], ["H", 0.6667, 0.6667, 0.3088], ["H", 0.6667, 0.1667, 0.3088], ["H", 0.8333, 0.5, 0.3088], ["H", 0.0, 0.8333, 0.3088], ["H", 1.0, 0.3333, 0.3088], ["Ga", 0.9989, 0.5015, 0.9992], ["Ga", 0.1682, 0.8381, 0.0018], ["Ga", 0.0037, 0.006, 0.9981], ["Ga", 0.1707, 0.3356, 0.9995], ["Ga", 0.3292, 0.6658, 0.0019], ["Ga", 0.3374, 0.1698, 0.0001], ["Ga", 0.5022, 0.5067, 0.0026], ["Ga", 0.6728, 0.8315, 0.9989], ["Ga", 0.4995, 0.0038, 0.0014], ["Ga", 0.6721, 0.3392, 0.999], ["Ga", 0.8372, 0.6699, 0.0019], ["Ga", 0.8294, 0.1649, 0.998], ["N", 0.1642, 0.6681, 0.0132], ["N", 0.3347, 0.0046, 0.0134], ["N", 0.1701, 0.1701, 0.0119], ["N", 0.331, 0.5004, 0.0141], ["N", 0.5029, 0.8341, 0.0109], ["N", 0.5034, 0.3373, 0.0116], ["N", 0.6707, 0.6689, 0.0138], ["N", 0.8363, 0.0027, 0.0112], ["N", 0.6687, 0.1711, 0.0123], ["N", 0.8362, 0.5011, 0.0134], ["N", 0.0033, 0.8422, 0.0125], ["N", 1.0, 0.3324, 0.0101], ["Ga", 0.1655, 0.6662, 0.0504], ["Ga", 0.3335, 0.0009, 0.0506], ["Ga", 0.1668, 0.1669, 0.0497], ["Ga", 0.3323, 0.4994, 0.0509], ["Ga", 0.5011, 0.8334, 0.0496], ["Ga", 0.5009, 0.3335, 0.0497], ["Ga", 0.6676, 0.6674, 0.0507], ["Ga", 0.8342, 0.0006, 0.0492], ["Ga", 0.6679, 0.1682, 0.0498], ["Ga", 0.8337, 0.4997, 0.0502], ["Ga", 0.0004, 0.8353, 0.05], ["Ga", 0.9998, 0.3331, 0.049], ["N", 0.0, 0.5, 0.0625], ["N", 0.1667, 0.8333, 0.0625], ["N", 0.0, 0.0, 0.0625], ["N", 0.1667, 0.3333, 0.0625], ["N", 0.3333, 0.6667, 0.0625], ["N", 0.3333, 0.1667, 0.0625], ["N", 0.5, 0.5, 0.0625], ["N", 0.6667, 0.8333, 0.0625], ["N", 0.5, 0.0, 0.0625], ["N", 0.6667, 0.3333, 0.0625], ["N", 0.8333, 0.6667, 0.0625], ["N", 0.8333, 0.1667, 0.0625], ["Ga", 0.0, 0.5, 0.1002], ["Ga", 0.1667, 0.8333, 0.1002], ["Ga", 0.0, 0.0, 0.1002], ["Ga", 0.1667, 0.3333, 0.1002], ["Ga", 0.3333, 0.6667, 0.1002], ["Ga", 0.3333, 0.1667, 0.1002], ["Ga", 0.5, 0.5, 0.1002], ["Ga", 0.6667, 0.8333, 0.1002], ["Ga", 0.5, 0.0, 0.1002], ["Ga", 0.6667, 0.3333, 0.1002], ["Ga", 0.8333, 0.6667, 0.1002], ["Ga", 0.8333, 0.1667, 0.1002], ["N", 0.1667, 0.6667, 0.1126], ["N", 0.3333, 1.0, 0.1126], ["N", 0.1667, 0.1667, 0.1126], ["N", 0.3333, 0.5, 0.1126], ["N", 0.5, 0.8333, 0.1126], ["N", 0.5, 0.3333, 0.1126], ["N", 0.6667, 0.6667, 0.1126], ["N", 0.8333, 1.0, 0.1126], ["N", 0.6667, 0.1667, 0.1126], ["N", 0.8333, 0.5, 0.1126], ["N", 0.0, 0.8333, 0.1126], ["N", 1.0, 0.3333, 0.1126], ["Ga", 0.1667, 0.6667, 0.1503], ["Ga", 0.3333, 1.0, 0.1503], ["Ga", 0.1667, 0.1667, 0.1503], ["Ga", 0.3333, 0.5, 0.1503], ["Ga", 0.5, 0.8333, 0.1503], ["Ga", 0.5, 0.3333, 0.1503], ["Ga", 0.6667, 0.6667, 0.1503], ["Ga", 0.8333, 1.0, 0.1503], ["Ga", 0.6667, 0.1667, 0.1503], ["Ga", 0.8333, 0.5, 0.1503], ["Ga", 0.0, 0.8333, 0.1503], ["Ga", 1.0, 0.3333, 0.1503], ["N", 0.0, 0.5, 0.1627], ["N", 0.1667, 0.8333, 0.1627], ["N", 0.0, 0.0, 0.1627], ["N", 0.1667, 0.3333, 0.1627], ["N", 0.3333, 0.6667, 0.1627], ["N", 0.3333, 0.1667, 0.1627], ["N", 0.5, 0.5, 0.1627], ["N", 0.6667, 0.8333, 0.1627], ["N", 0.5, 0.0, 0.1627], ["N", 0.6667, 0.3333, 0.1627], ["N", 0.8333, 0.6667, 0.1627], ["N", 0.8333, 0.1667, 0.1627], ["Ga", 0.0, 0.5, 0.2004], ["Ga", 0.1667, 0.8333, 0.2004], ["Ga", 0.0, 0.0, 0.2004], ["Ga", 0.1667, 0.3333, 0.2004], ["Ga", 0.3333, 0.6667, 0.2004], ["Ga", 0.3333, 0.1667, 0.2004], ["Ga", 0.5, 0.5, 0.2004], ["Ga", 0.6667, 0.8333, 0.2004], ["Ga", 0.5, 0.0, 0.2004], ["Ga", 0.6667, 0.3333, 0.2004], ["Ga", 0.8333, 0.6667, 0.2004], ["Ga", 0.8333, 0.1667, 0.2004], ["N", 0.1667, 0.6667, 0.2128], ["N", 0.3333, 1.0, 0.2128], ["N", 0.1667, 0.1667, 0.2128], ["N", 0.3333, 0.5, 0.2128], ["N", 0.5, 0.8333, 0.2128], ["N", 0.5, 0.3333, 0.2128], ["N", 0.6667, 0.6667, 0.2128], ["N", 0.8333, 1.0, 0.2128], ["N", 0.6667, 0.1667, 0.2128], ["N", 0.8333, 0.5, 0.2128], ["N", 0.0, 0.8333, 0.2128], ["N", 1.0, 0.3333, 0.2128], ["H", 0.3333, 1.0, 0.2324], ["H", 0.1667, 0.1667, 0.2324], ["H", 0.3333, 0.5, 0.2324], ["H", 0.5, 0.8333, 0.2324], ["H", 0.6667, 0.6667, 0.2324], ["H", 0.6667, 0.1667, 0.2324], ["H", 0.8333, 0.5, 0.2324], ["H", 0.0, 0.8333, 0.2324], ["H", 1.0, 0.3333, 0.2324], ["O", 0.5079, 0.0218, 0.5757], ["O", 0.6441, 0.2929, 0.5756], ["O", 0.2808, 0.6191, 0.9669], ["O", 0.6984, 0.5695, 0.8751], ["O", 0.4838, 0.5547, 0.9694], ["O", 0.1189, 0.7515, 0.7677], ["Nb", 0.7574, 0.8601, 0.6426], ["O", 0.681, 0.1074, 0.8673], ["O", 0.1743, 0.7879, 0.8758], ["O", 0.6037, 0.1458, 0.9128], ["Nb", 0.6064, 0.7082, 0.9361], ["O", 0.4928, 0.0303, 0.9666], ["Nb", 0.8156, 0.2101, 0.7648], ["O", 0.6079, 0.8068, 0.7953], ["O", 0.1459, 0.5482, 0.8526], ["Nb", 0.0668, 0.1463, 0.8395], ["Nb", 0.7087, 0.1315, 0.6065], ["O", 0.2713, 0.6451, 0.5757], ["Nb", 0.135, 0.6862, 0.9461], ["Si", 0.2475, 0.367, 0.8899], ["Si", 0.1157, 0.7907, 0.7375], ["O", 0.3392, 0.687, 0.7052], ["O", 0.0532, 0.5692, 0.8055], ["O", 0.0776, 0.5307, 0.6239], ["O", 0.1476, 0.4084, 0.7278], ["O", 0.0265, 0.7843, 0.6114], ["O", 0.8999, 0.1896, 0.6746], ["O", 0.7531, 0.0806, 0.7947], ["O", 0.712, 0.8959, 0.6759], ["Nb", 0.9556, 0.5869, 0.6052], ["O", 0.7957, 0.4494, 0.9086], ["O", 0.191, 0.8407, 0.9667], ["O", 0.2717, 0.9078, 0.7285], ["O", 0.3375, 0.1757, 0.9637], ["O", 0.8407, 0.2764, 0.6271], ["O", 0.0129, 0.3007, 0.772], ["Si", 0.5813, 0.1542, 0.8821], ["O", 0.8494, 0.0135, 0.8367], ["Nb", 0.9785, 0.4544, 0.8348], ["Nb", 0.4722, 0.0207, 0.7282], ["O", 0.0437, 0.052, 0.9625], ["O", 0.6241, 0.7264, 0.8435], ["O", 0.9953, 0.6771, 0.9265], ["Nb", 0.1962, 0.4964, 0.5986], ["O", 0.7009, 0.9829, 0.6238], ["O", 0.1262, 0.3282, 0.6312], ["O", 0.0253, 0.0353, 0.8049], ["O", 0.7806, 0.3024, 0.8251], ["O", 0.187, 0.0108, 0.9151], ["Nb", 0.2184, 0.9682, 0.8807], ["Nb", 0.1974, 0.1733, 0.7833], ["O", 0.8436, 0.745, 0.8119], ["Nb", 0.7825, 0.0502, 0.6992], ["O", 0.5454, 0.003, 0.7615], ["Si", 0.9523, 0.9458, 0.7427], ["O", 0.5471, 0.1488, 0.6159], ["O", 0.2598, 0.7234, 0.9188], ["Nb", 0.5721, 0.6405, 0.8726], ["O", 0.3196, 0.1217, 0.7844], ["Nb", 0.5201, 0.9068, 0.7941], ["O", 0.4209, 0.7156, 0.8757], ["O", 0.7942, 0.5018, 0.619], ["Nb", 0.8043, 0.5278, 0.9429], ["O", 0.8866, 0.5026, 0.8601], ["O", 0.5738, 0.8821, 0.934], ["Nb", 0.7535, 0.1281, 0.8329], ["Si", 0.174, 0.6673, 0.7847], ["Si", 0.1638, 0.4082, 0.759], ["O", 0.0876, 0.4857, 0.6744], ["Nb", 0.2451, 0.65, 0.8841], ["O", 0.5902, 0.0033, 0.7031], ["O", 0.999, 0.8349, 0.7334], ["O", 0.5752, 0.768, 0.5747], ["O", 0.9896, 0.4885, 0.5769], ["O", 0.7882, 0.1354, 0.9629], ["O", 0.2541, 0.2871, 0.9163], ["O", 0.2146, 0.2614, 0.82], ["O", 0.2717, 0.3607, 0.7686], ["O", 0.0894, 0.0849, 0.7527], ["O", 0.4126, 0.0604, 0.8763], ["Nb", 0.1664, 0.5611, 0.7073], ["O", 0.2072, 0.5677, 0.7667], ["O", 0.7764, 0.3394, 0.7681], ["O", 0.9964, 0.5146, 0.9632], ["O", 0.5516, 0.0015, 0.8248], ["O", 0.671, 0.5776, 0.9325], ["O", 0.7868, 0.8029, 0.6018], ["O", 0.3603, 0.1584, 0.5774], ["O", 0.8798, 0.9783, 0.7181], ["O", 0.3778, 0.5591, 0.6108], ["O", 0.7083, 0.8124, 0.9649], ["O", 0.8428, 0.8894, 0.7666], ["O", 0.8878, 0.6806, 0.5736], ["O", 0.8633, 0.6695, 0.9678], ["Nb", 0.1985, 0.1428, 0.9414], ["O", 0.0705, 0.6488, 0.7209], ["Si", 0.7533, 0.4615, 0.8793], ["O", 0.6983, 0.3684, 0.9639], ["O", 0.134, 0.242, 0.8719], ["O", 0.3971, 0.4567, 0.8759], ["O", 0.4077, 0.5795, 0.9278], ["O", 0.1268, 0.0135, 0.8564], ["Nb", 0.5699, 0.6433, 0.5996], ["Nb", 0.6256, 0.0582, 0.9428], ["Nb", 0.9999, 0.3413, 0.6497], ["O", 0.8072, 0.1698, 0.7294], ["O", 0.5511, 0.5054, 0.5771], ["O", 0.977, 0.2743, 0.8364], ["O", 0.6235, 0.3079, 0.8723], ["O", 0.0203, 0.9647, 0.5757], ["O", 0.507, 0.1876, 0.7253], ["Nb", 0.8181, 0.8784, 0.8036], ["O", 0.6633, 0.7648, 0.9018], ["O", 0.6205, 0.6663, 0.6357], ["O", 0.1605, 0.3513, 0.5768], ["O", 0.2168, 0.3537, 0.9634], ["Si", 0.9345, 0.8236, 0.592], ["Si", 0.499, 0.1597, 0.5866], ["Si", 0.3346, 0.5144, 0.9555], ["O", 0.1824, 0.4666, 0.8978], ["O", 0.8098, 0.1462, 0.5769], ["O", 0.9313, 0.9143, 0.6461], ["O", 0.3245, 0.7796, 0.797]]}, "definitions": "The barrier for holes is the channel's valence edge less the insulator's, and that for electrons is the insulator's conduction edge less the channel's. By our own rule, the glass's valence edge passes over one filled level for every 20 anions, which in oxides usually puts it 0.2 to 0.7 eV under the highest, and with nitrogen can put it further. Its conduction edge passes over up to as many empty levels that are spread over fewer than ten atoms.", "run_times": ["r²SCAN and HSE06 on the channel's crystal (4 atoms): 11 s on 16 vCPUs (Intel Xeon).", "melt, quench and vibrations of the glass with PET-MAD, 6 runs (104 atoms): 1,826 to 2,383 s each on 4 vCPUs (AMD EPYC, Intel Xeon).", "r²SCAN relaxation of the glass in the DFT code, 6 runs (104 atoms): 190 to 416 s each on 16 vCPUs (AMD EPYC).", "levels of the glass in the DFT code, once with HSE06 and twice with dielectric-dependent PBE0, 6 runs (104 atoms): 345 to 528 s each on 16 vCPUs (AMD EPYC).", "melt and quench of the insulator on the channel with PET-MAD, 10 runs (291 atoms): 692 to 1,938 s each on 16 vCPUs (AMD EPYC, Intel Xeon).", "r²SCAN relaxation of the stack in the DFT code, 10 runs (381 atoms): 486 to 2,155 s each on 16 vCPUs (AMD EPYC, Intel Xeon)."]}